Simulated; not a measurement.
{"formula": "Sc12Ni6Cu", "space_group": "Im-3", "property": "electric field gradients and quadrupole couplings", "method": {"name": "r²SCAN", "program": "our DFT code", "known_error": "In our tests on 74 crystals, none a known magnet or with a U, 83 quadrupole couplings lay typically 10% from the measured ones, but small ones can be far off, and in four salts with nearly degenerate d orbitals Fe's Mössbauer splittings were mostly 1.6 to 3 times too large."}, "notes": ["The gradients are for atoms at rest. Vzz is the tensor's principal value of largest size. A coupling is the size of eQVzz/h, for the isotope's tabulated quadrupole moment Q (Stone, IAEA, INDC(NDS)-0833, 2021).", "The gradient at Ni is less sure than the known error says. In our repeats of gradients over 0.3 × 10²¹ V/m² that passed our other checks, our DFT code's and VASP's sizes differed by over a quarter at 17 of 48 sites of Ni and 12 of 44 of Ir, against 4% of all others.", "The gradients are those of the magnetic state, whose order, uneven filling of the orbitals or slight distortion can give a site a gradient or an asymmetry that the structure's symmetry forbids. Where it makes a site's atoms differ, the largest is given. An NQR line leaves out the hyperfine field of that order, which would split it."], "caution": "Some of these results are doubtful; see the notes after them.", "values": {"sites": {"Sc": {"Vzz_1e21_V_per_m2": -1.47, "asymmetry": 0.65, "Vzz_axis": "at 86° to its shortest bond (to Ni)", "isotope": "45Sc", "quadrupole_coupling_size_MHz": 7.84, "highest_NQR_line_MHz": 1.6}, "Ni": {"Vzz_1e21_V_per_m2": -6.82, "asymmetry": 0.87, "isotope": "61Ni", "quadrupole_coupling_size_MHz": 26.7, "highest_NQR_line_MHz": 14.9}, "Cu": {"Vzz_1e21_V_per_m2": 0.0}}}, "structure": {"cell": {"a": 8.93}, "sites": [["Sc", "24g", 0, 0.1858, 0.295], ["Ni", "12e", 0.1316, 0, 0.5], ["Cu", "2a", 0, 0, 0]], "relaxed_in": "r²SCAN", "starting_structure": "a guess, made by putting other elements into a known structure and scaling its cell"}, "ground_state": {"method": "r²SCAN", "program": "our DFT code", "energy_above_hull_meV_per_atom": 58, "magnetic_order": "ferromagnetic", "kind_of_order_is_decided_in_this_method": false}, "notes_on_the_results": {"notes": ["At Ni, a coarser mesh of k-points may change the gradient by up to a quarter, or by 0.04 × 10²¹ V/m² where it is small.", "Where the asymmetry is near 1, Vzz's sign and axis say little.", "The remaining notes are on the crystal's structure and ground state.", "The magnetic order is undecided, since the lowest states are too close to rank with confidence. DFT often gives a metal weak moments that the real one lacks, so this one's may not be real."]}, "run_times": {"this_property": ["Our DFT code, r²SCAN single point with electric field gradients, 2 runs (19 atoms, spin-polarised): 47 s (256 k-points) and 66 s (500 k-points) on 16 vCPUs (Intel Xeon)."]}}